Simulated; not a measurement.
{"formula": "RbSb", "space_group": "P2_12_12_1", "property": "relaxed structure and ground state", "method": {"name": "BEEF-vdW", "program": "VASP 6.6.1", "in_general": "The crystal is relaxed with density functional theory in VASP, a plane-wave PAW code, using BEEF-vdW, a nonlocal van der Waals functional that was trained on molecules, solids and surfaces, with spin. DFT starts from a learned potential's guess (PET-MAD or PET-OMat) where that lies near the starting structure, and from the starting structure too where the guess goes far. A few collinear magnetic orders are tried wherever a moment survives, and the relaxation keeps the starting symmetry unless such an order lowers it. All this is at 0 K, for perfectly ordered crystals, without zero-point energy, spin–orbit coupling or a Hubbard U. VASP gives the energies, forces and stresses, and our own optimiser moves the atoms and the cell, with the stress corrected for the finite cutoff."}, "structure": {"cell": {"a": 7.419, "b": 7.552, "c": 13.164}, "sites": [["Rb", "4a", 0.0951, 0.1025, 0.4187], ["Rb", "4a", 0.17, 0.3464, 0.7889], ["Sb", "4a", 0.092, 0.5558, 0.5345], ["Sb", "4a", 0.1715, 0.172, 0.1186]], "relaxed_in": "BEEF-vdW", "starting_structure": "a measured one from the Crystallography Open Database", "before_relaxation": {"space_group": "P2_12_12_1", "cell": {"a": 7.197, "b": 7.315, "c": 12.815}, "sites": [["Rb", "4a", 0.0926, 0.1028, 0.4169], ["Rb", "4a", 0.1744, 0.3443, 0.7866], ["Sb", "4a", 0.0897, 0.5551, 0.5341], ["Sb", "4a", 0.174, 0.1701, 0.1194]]}}, "values": {"volume_Å3_per_atom": 46.1, "density_g_per_cm3": 3.73, "formation_energy_eV_per_atom": -0.462, "band_gap_eV": 0.58, "least_direct_gap_eV": 0.58, "magnetic_order": "none"}, "measured": ["Measured at an unlisted temperature: a = 7.197 Å, b = 7.315 Å and c = 12.815 Å (Zeitschrift für Naturforschung B 34, 1678, 1979; COD 7221396). The relaxed volume is 9.3% larger. In the measured cell, the relaxed fractional coordinates put every atom within 0.05 Å of its measured place."], "notes_on_the_results": {"notes": ["Relaxed RbSb: space group P2_12_12_1, 16 atoms in the primitive cell, 46.10 Å³ per atom, 3.73 g/cm³", "Neighbours: Rb1 has 7 Sb at 3.75 to 4.40 Å and 6 Rb (2 at 4.18 to 4.19 and 4 at 4.74 to 4.83 Å) [1 more Sb at 4.76 Å]. Rb2 has 8 Sb (5 at 3.74 to 3.92 and 3 at 4.43 to 4.66 Å) and 6 Rb at 4.18 to 4.83 Å. Sb1 has 2 Sb at 2.92 and 2.94 Å (117° apart) and 6 Rb at 3.74 to 3.97 Å [1 more Rb at 4.40 Å]. Sb2 has 2 Sb at 2.92 and 2.94 Å (110° apart) and 8 Rb at 3.77 to 4.66 Å [1 more Rb at 4.76 Å].", "Formation energy: −0.462 eV per atom, from bcc Rb (space group Im-3m) and rhombohedral Sb (space group R-3m).", "Magnetism: no moments survive from a start with parallel spins.", "Band gap (BEEF-vdW): 0.58 eV, direct, at Γ."]}, "run_times": {"this_calculation": ["VASP, BEEF-vdW single point (16 atoms, 8 k-points, spin-polarised, light settings): 23 min on 32 vCPUs (AMD EPYC).", "The learned potential PET-OMat, finite-difference Hessian to precondition DFT's relaxation, 2 runs (16 atoms): 5 to 8 s each on 4 vCPUs.", "VASP, BEEF-vdW relaxation, 2 runs (16 atoms): 12 min (36 k-points, 3 steps) and 37 min (18 k-points, 7 steps) on 32 vCPUs.", "VASP, BEEF-vdW single point with band energies (16 atoms, 36 k-points, bands at 70 k-points): 28 min on 32 vCPUs (AMD EPYC).", "Together these used 54 vCPU-hours."]}}